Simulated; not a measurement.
{"formula": "CuMnVO4", "space_group": "Cmcm", "property": "lattice thermal conductivity", "of": {"temperature_K": 300}, "method": {"name": "the phonons' Boltzmann equation with three-phonon, four-phonon and isotope scattering but none by spins, and wave-like tunnelling between branches, on forces from r²SCAN+U", "program": "The DFT code, phono3py 4.13 and FourPhonon 1.3, with our own scripts for the force constants", "known_error": "In our tests near 300 K, some in PBEsol, crystals that were too anharmonic for this method or had imaginary modes came out at 0.3 to 4 times the measured value."}, "notes": ["The forces are those of the antiferromagnetic state that was calculated, at 0 K. Heat that the spins carry is left out, and so is their scattering of phonons. That scattering would lower the lattice's part, above all where the spins are disordered. In our test at 300 K, MnF₂, MnO and MnTe, and NiO and Fe₂O₃ with a U, came out at 0.7 to 1.4 times their measured conductivities, but Cr₂O₃ at 3.4 times.", "An element's sites are numbered in the order in which the structure lists them.", "Wavevectors q are in the reciprocal axes of the conventional cell. After ≡ comes the shortest equivalent one.", "The remaining notes are on the crystal's structure and ground state.", "r²SCAN binds monovalent Cu in oxides too weakly against divalent Cu and the metal, by about 0.1 eV for each Cu atom in our test against measurement. So it makes Cu₂O unstable against CuO and Cu, though the real one is stable.", "In our tests on oxides of divalent Mn or Ni, the gap in r²SCAN with a U was mostly too narrow, by up to 1.8 eV.", "r²SCAN+U can choose the wrong magnetic order, or give one to a crystal that really has none."], "caution": "Some of these results are doubtful; see the notes after them.", "structure": {"cell": {"a": 5.823, "b": 8.725, "c": 6.372}, "sites": [["Cu", "4c", 0, 0.3203, 0.25], ["Mn", "4a", 0, 0, 0], ["V", "4c", 0, 0.6394, 0.25], ["O", "8f", 0, 0.247, 0.5316], ["O", "8g", 0.2447, 0.5204, 0.25]], "relaxed_in": "r²SCAN+U (U = 1.7 eV on Mn and 1 eV on V)", "starting_structure": "a measured one from the Crystallography Open Database"}, "values": {"conductivity_W_per_m_K": null}, "ground_state": {"method": "r²SCAN+U", "program": "dft", "energy_above_hull_meV_per_atom": 25, "magnetic_order": "antiferromagnetic"}, "notes_on_the_results": {"notes": ["The conductivity isn't settled, since at 300 K the calculated widths of its phonons are on average 22.4% of their frequencies, counting none as over 100%, and we trust this perturbation theory only up to 8%. Without four-phonon scattering, whose calculated rates are unsure once they are so high, the mean width would be 9.5%. The fitted force constants give no imaginary phonon.", "The solution itself came to 1.09 W/(m K), as a mean over directions. That and the figures below may be far off, and count as no values. In our tests, crystals that were too anharmonic mostly came out at 0.4 to 0.9 times their measured conductivities, but CuI at 4 times. The force constants were fitted to the forces in 50 randomly displaced supercells, with Born charges found by perturbation theory with PBEsol+U, on the crystal as relaxed in that, with a U of 3.9 eV on Mn and 2.4 eV on V.", "By direction, the solution came to 0.88 W/(m K) along a, 0.90 along b and 1.48 along c.", "The heat capacity is 2.82 MJ/(m³ K). In displacements as large as classical thermal motion's, the cubic forces are 18% of the harmonic ones. The strongest bonds set that figure, which says little of a loosely held atom. Over all the modes, most of which carry little heat, the phonons' widths are on average 22.4% of their frequencies, and would be 9.5% without four-phonon scattering. Four-phonon collisions make 38% of the scattering of those that carry the heat.", "Half of the heat is carried by phonons below 132 cm⁻¹, and nine tenths below 344, in a spectrum that reaches 859 and whose widest gap runs from 480 to 670. Half is carried by free paths of over 1.0 nm, in modes that hold 4.8% of the heat capacity. Half is carried by phonons that are faster than 2.3 km/s, and half by those that live longer than 0.43 ps. These medians follow whichever modes still carry the heat, so more scattering can raise them.", "By frequency, in steps of 50 cm⁻¹ from zero, the shares of the heat are 15, 17, 30, 16, 8, 1, 4, 3 and 1%, with 5% above 450. By branch, counted from the lowest at each wavevector, the first 6 carry 1, 11, 7, 1, 4 and 6%, and the other 36 together 69%.", "These are the 8 modes with the largest shares of the heat on this mesh of 630 wavevectors, each with its number of equivalent wavevectors, its frequency, speed and lifetime, and their joint share: branch 2 at q = (0, 1/5, 0), ×2, 22 cm⁻¹, 2.8 km/s, 20 ps, 4.6%; branch 2 at q = (0, 1/5, 1/7), ×4, 33 cm⁻¹, 2.9 km/s, 5.7 ps, 2.3%; branch 2 at q = (1/9, 0, 0), ×2, 18 cm⁻¹, 2.8 km/s, 9.9 ps, 1.7%; branch 3 at q = (2/9, 2/5, 0), ×4, 52 cm⁻¹, 2.1 km/s, 8.2 ps, 1.2%; branch 2 at q = (0, 0, 1/7), ×2, 21 cm⁻¹, 2.7 km/s, 5.2 ps, 1.1%; branch 3 at q = (1/9, 3/5, 0), ×4, 60 cm⁻¹, 2.0 km/s, 7.6 ps, 1.0%; branch 3 at q = (1/9, 2/5, 0), ×4, 45 cm⁻¹, 2.3 km/s, 4.6 ps, 0.9%; branch 2 at q = (1/9, 1/5, 1/7), ×8, 36 cm⁻¹, 2.6 km/s, 1.4 ps, 0.8%. The modes nearest Γ also stand for the longer waves that the mesh misses, so their shares, and those of the lowest frequencies, depend on the mesh. The four-phonon rates are sampled at random, so the lifetime and share of a mode that is scattered mostly that way can be far off.", "It would be 58% higher without four-phonon scattering, the same with one isotope of each element, and the same by relaxation times, which treat every collision as resisting the flow. Tunnelling between modes gives 49% of it, or 0.54 W/(m K), which is left out of the shares of the heat above. Our own correction for the longest sound waves, which phono3py's mesh samples poorly, gives 3% of the conductivity. In grains of 100 nm, whose walls scatter every phonon, it is 1.06 W/(m K), or 97% as much. Of the heat in those grains, tunnelling aside, half is carried below 135 cm⁻¹ and nine tenths below 347, and the lowest three branches carry 15%. With the bulk crystal's tunnelling, the conductivity within such a grain is 0.87 W/(m K) along a, 0.85 along b and 1.47 along c. Tunnelling isn't calculated again for the mean values without four-phonon scattering, with one isotope of each element and in grains, but is held at 0.54 W/(m K).", "By the fitted force constants, the lowest optical mode at Γ is 39 cm⁻¹, moving the atoms mostly along a, with 70% of its kinetic energy on Cu, 15% on O (11% on O2) and 10% on V; and the lowest mode of the waves that double the cell, at the zone-boundary point q = (1, 0, 0) ≡ (0, 1, 0), is 34 cm⁻¹, moving the atoms mostly along a, with 97% of its kinetic energy on Cu. Under 40 cm⁻¹ the fit can be off by tens of cm⁻¹, and can hide a weak instability.", "At 300 K its phonons are strongly damped. Heat then also shifts their frequencies, which is left out, and can change the value by a third or more.", "A separate calculation of its harmonic spectrum, by frozen waves, found no imaginary mode at its own wavevectors."]}, "run_times": {"this_property": ["Drawing of randomly displaced supercells: 3 s on 4 vCPUs (AMD EPYC).", "r²SCAN+U single point, 54 runs (spin-polarised): from 43 s (112 atoms, 4 k-points) to 4.3 min (140 atoms, 12 k-points) on 16 vCPUs (AMD EPYC), summing to 83 min.", "PBEsol+U single point (28 atoms, 36 k-points, spin-polarised): 28 s on 4 vCPUs (AMD EPYC).", "PBEsol+U single point (28 atoms, 120 k-points, spin-polarised): 14 s on 16 vCPUs (AMD EPYC).", "PBEsol+U relaxation (28 atoms, 36 k-points, spin-polarised, 7 steps): 23 s on 16 vCPUs (AMD EPYC).", "PBEsol+U single point with band energies, 4 runs (28 atoms, 120 k-points, spin-polarised): from 22 s (bands at 25 k-points) to 31 s (bands at 72 k-points) on 16 vCPUs (AMD EPYC), summing to 99 s.", "PBEsol+U DFPT permittivity and Born charges with their ground state (28 atoms, 72 k-points, 288-point k-mesh for the field's response in a reduced basis, spin-polarised): 15 min on 16 vCPUs (AMD EPYC).", "phono3py and FourPhonon, phonon Boltzmann transport with three-phonon scattering and randomly sampled four-phonon processes, after a fit of force constants to given forces (14 atoms, 630 three-phonon q-points): 9.4 min on 16 vCPUs (Intel Xeon).", "Together these used 29 vCPU-hours."]}}